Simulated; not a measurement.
{"formula": "Ca2MnTiO6", "space_group": "I4/m", "property": "altermagnetism and spin splitting", "method": {"name": "r²SCAN+U (U = 1.7 eV on Mn and 1.4 eV on Ti)", "program": "dft", "known_error": "Its classing of a given order agreed with a second analysis for all 137 antiferromagnets in our tests, so it is as sure as the calculated order and structure."}, "notes": ["The remaining notes are on the crystal's structure and ground state.", "A real form can lie above another if it is made at high pressure or temperature. DFT can also misrank two forms, as r²SCAN puts rutile above anatase, and hcp Co above bcc.", "In our tests on oxides, the gap in r²SCAN with a U missed measured ones by 0.5 eV on average, and was about as often too wide as too narrow.", "r²SCAN+U can choose the wrong magnetic order, or give one to a crystal that really has none."], "caution": "The crystal's structure or ground state is in some doubt; see the notes after the results.", "values": {"is_altermagnet": false, "largest_spin_moment_within_a_sphere_μB": 2.53}, "structure": {"cell": {"a": 5.294, "c": 7.662}, "sites": [["Ca", "4d", 0, 0.5, 0.25], ["Mn", "2a", 0, 0, 0], ["Ti", "2b", 0, 0, 0.5], ["O", "4e", 0, 0, 0.2463], ["O", "8h", 0.1928, 0.2999, 0]], "relaxed_in": "r²SCAN+U (U = 1.7 eV on Mn and 1.4 eV on Ti)", "starting_structure": "a calculated one from the Open Quantum Materials Database"}, "ground_state": {"method": "r²SCAN+U", "program": "dft", "energy_above_hull_meV_per_atom": 13, "magnetic_order": "antiferromagnetic"}, "notes_on_the_results": {"notes": ["In the calculated order, spins are parallel out to 5.29 Å, and opposed in all of the Mn–Mn pairs at 5.36 Å and in none at 7.49 Å. The real crystal's pattern can be another.", "It isn't an altermagnet, since a translation takes one spin's atoms to the other's, which makes the two spins' bands the same at every k-point. None of the orders that were searched is one.", "The remaining notes are on the crystal's structure and ground state.", "The crystal lies 13 meV per atom above another structure of this formula, one from the Materials Project in space group P2_1/c."]}}